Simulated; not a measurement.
{"material": "amorphous SiO₂/largely crystalline HfO₂ with an oxide layer of 75% Pb and 25% Cs", "family": "dipole layers between amorphous silica and largely crystalline hafnia", "design": {"dopant": "Cs", "codopant": "Pb", "share": 75}, "added_cations_1e14_per_cm2": {"Cs": 1.81, "Pb": 5.44}, "method": "Learned potentials made this structure. NEP89 quenched the two films, and PET-MAD relaxed them, and then, with every mass set to 25 u, melted the middle of the stack at 5000 K, held it at 3200 K for 4.5 ps, cooled it to 1400 K in 9 ps and then to 100 K, and relaxed it. r²SCAN at 500 eV (PAW, Γ point, dipole correction) then relaxed it for up to 12 steps, towards 0.12 eV/Å. Atoms tagged 0 stayed where the potentials put them, and those tagged 2 moved as one body. The undoped stacks' and crystalline oxides' values were calculated beforehand in the DFT code, with the same PAW files. A threshold shift is the vacuum step of a blank, which is the same stack with a layer of HfO₂, less this stack's.", "check_against_measurements": "This method missed its check: for six elements, differences between mean shifts were 0.32 V off, where 0.25 was allowed and predicting no change gives 0.44. That supports a large change's direction, and not its size. The other quantities are unchecked. No measured shift was compared for Cs. No measured shift was compared for Pb.", "limits": "There is no silicon channel, gate metal or fixed charge, and the layer was put at the interface by hand. The potentials have no explicit long-range electrostatics. PET-MAD's energies favour large dipoles more than r²SCAN's do, so it probably exaggerates differences between layers. The slab's free faces can set its gap. The melt's height is fixed by an assumed volume for each oxide, which the added thickness mostly repeats.", "note": "This is one small glass. Its step scatters from glass to glass by 0.6 to 1.2 V, depending on the layer, so only the mean of many is a prediction. A state's shares are as the DFT code divides it among the atoms, and another division would give other shares.", "zero_of_the_shifts": "The blank only adds HfO₂ to HfO₂, which should shift nothing, yet its vacuum step lies 0.26 ± 0.05 V from that of the stack with no layer, for an unknown cause. So the zero of these shifts is unsure by about that much, and those from the blank were mostly more negative than the measured ones.", "threshold_shift_of_all_cells_V": {"mean": -1.32, "standard_error": 0.08, "cells": 127, "mean_from_the_stack_with_no_layer": -1.052}, "r2SCAN": {"vacuum_step_hafnia_less_silica_eV": 1.002, "slab_gap_eV": 1.813, "highest_filled_state_shares": {"Si": 0.0, "O": 0.95, "Hf": 0.04, "Cs": 0.0, "Pb": 0.0}, "lowest_empty_state_shares": {"Si": 0.06, "O": 0.37, "Hf": 0.0, "Cs": 0.0, "Pb": 0.56}, "threshold_shift_V": -2.843, "largest_force_left_eV_per_angstrom": 0.097, "dopants": {"Cs": {"effective_coordination_number": 6.52, "oxygen_bond_angstrom": 3.116, "share_of_its_oxygens_on_Si": 0.82, "share_of_its_oxygens_on_Hf": 0.36}, "Pb": {"effective_coordination_number": 3.1, "oxygen_bond_angstrom": 2.308, "share_of_its_oxygens_on_Si": 0.29, "share_of_its_oxygens_on_Hf": 0.71}}, "Si_O_Si_bridges": 44, "oxygens_on_one_Si": 8, "O_O_bonds": 0}, "structure_from_the_learned_potentials": {"cell_angstrom": [10.5, 10.5, 30.0], "elements": "Si O O O O Si Si O O O Si O Si O O Si Si O Si Si O O O O O O O Si O O Si O O O O O O O Si O Si Si O O Si O Si O O O O Si O O O O Si O O O Si O O Si O O Si O O Si Si Si O O O O Hf O O Hf Hf O O O O O Hf O O O O O Hf O O O Hf O O O O O O Hf O O Hf Hf Hf O O O O O Hf O O Hf Hf Hf O O Hf O O Hf O O O O Hf Hf O O Hf O Hf O Hf Hf O Hf Hf O Cs Pb Pb Pb Pb O Cs O O O Pb Pb O O O", "tags": "111110100100100011010101010011010011110010011010100100100001111001011011112111211211121112121122212211112122121221111112222221212122112222122222111111111111111", "positions_angstrom": [[6.38, 2.734, 12.136], [6.966, 8.337, 12.15], [1.354, 8.929, 12.053], [10.331, 1.706, 13.241], [7.583, 1.89, 12.932], [1.683, 9.349, 5.973], [9.21, 6.897, 9.648], [3.358, 4.165, 8.568], [4.925, 0.256, 5.73], [8.615, 8.248, 10.236], [9.61, 0.079, 6.157], [5.833, 0.377, 8.197], [3.51, 1.724, 11.534], [0.012, 7.313, 8.849], [5.95, 8.423, 5.401], [5.747, 9.278, 8.467], [7.863, 1.589, 9.928], [4.91, 1.999, 12.326], [7.364, 8.308, 6.245], [5.385, 0.046, 17.347], [2.105, 6.207, 7.816], [0.254, 4.103, 12.343], [8.967, 1.576, 5.979], [2.276, 2.45, 12.284], [4.511, 8.769, 7.522], [5.342, 8.625, 9.917], [7.072, 8.589, 7.828], [4.584, 9.181, 5.927], [9.189, 1.808, 10.856], [3.194, 0.132, 11.58], [1.116, 0.447, 8.278], [6.328, 4.261, 12.625], [8.209, 4.13, 6.669], [3.106, 8.949, 5.25], [1.367, 6.421, 12.52], [2.715, 8.707, 9.809], [7.42, 0.012, 10.242], [5.077, 1.322, 16.438], [8.014, 2.541, 6.901], [8.266, 6.064, 8.569], [0.586, 5.437, 11.516], [0.682, 6.831, 7.444], [0.907, 7.991, 6.366], [8.886, 10.142, 12.33], [7.923, 9.289, 11.291], [1.533, 2.036, 8.263], [9.024, 1.268, 12.385], [8.243, 2.182, 8.473], [1.542, 5.164, 10.23], [2.145, 10.183, 7.284], [6.48, 2.259, 6.493], [2.025, 9.755, 10.849], [10.131, 0.107, 7.714], [10.202, 5.732, 6.788], [5.284, 0.328, 19.024], [7.892, 6.78, 6.076], [8.597, 5.654, 7.02], [3.987, 2.076, 7.303], [8.492, 9.428, 5.837], [9.628, 5.954, 10.924], [2.25, 7.772, 12.857], [3.929, 6.36, 9.748], [6.71, 2.577, 10.534], [5.31, 1.259, 6.934], [0.48, 10.253, 5.279], [3.579, 2.074, 9.962], [3.064, 2.584, 8.501], [1.067, 0.085, 9.866], [3.731, 7.687, 11.973], [2.675, 5.5, 9.136], [3.961, 7.862, 10.363], [0.983, 2.905, 13.175], [0.152, 2.668, 20.785], [7.249, 7.946, 20.898], [1.929, 9.27, 22.937], [2.014, 0.014, 19.097], [7.27, 9.381, 19.304], [6.862, 9.906, 17.304], [8.928, 9.27, 22.935], [3.655, 9.377, 19.432], [1.978, 6.78, 20.569], [3.679, 8.944, 24.749], [0.243, 7.859, 20.285], [7.178, 2.653, 20.832], [0.184, 0.213, 21.142], [1.925, 1.298, 22.735], [0.189, 4.105, 19.359], [8.898, 5.345, 19.148], [3.693, 5.385, 21.021], [5.428, 4.019, 22.935], [3.638, 2.665, 20.865], [8.929, 4.022, 22.939], [5.488, 6.87, 20.726], [3.704, 4.973, 17.246], [3.678, 1.252, 24.69], [0.177, 6.504, 24.7], [3.68, 10.383, 23.219], [5.41, 5.679, 19.039], [7.178, 6.502, 24.695], [1.929, 4.022, 22.934], [3.67, 7.97, 20.974], [7.124, 0.139, 21.007], [1.825, 5.343, 19.175], [5.388, 1.633, 20.653], [0.181, 3.692, 24.748], [8.951, 0.037, 19.116], [5.428, 7.798, 24.325], [0.177, 10.385, 23.22], [7.171, 4.085, 19.4], [7.177, 3.693, 24.75], [8.861, 2.786, 18.988], [0.177, 8.946, 24.748], [8.926, 1.299, 22.738], [3.719, 0.161, 21.088], [3.556, 4.104, 19.377], [4.213, 9.384, 17.237], [0.143, 5.429, 21.089], [8.993, 1.395, 20.623], [8.96, 6.79, 20.562], [8.928, 7.799, 24.326], [8.929, 6.55, 22.741], [3.68, 6.502, 24.697], [5.428, 2.547, 24.325], [5.426, 1.298, 22.739], [0.178, 1.252, 24.692], [1.865, 1.437, 20.589], [7.176, 8.944, 24.75], [1.433, 3.26, 14.658], [5.426, 6.546, 22.742], [2.747, 7.673, 18.668], [8.928, 2.547, 24.324], [1.927, 7.8, 24.329], [1.95, 2.853, 19.011], [7.109, 5.388, 21.042], [0.179, 5.137, 23.226], [5.429, 9.269, 22.933], [3.679, 5.136, 23.224], [7.179, 1.251, 24.696], [4.539, 6.921, 17.633], [7.179, 5.134, 23.223], [1.927, 6.55, 22.744], [1.928, 2.547, 24.321], [7.18, 10.385, 23.222], [3.678, 3.693, 24.749], [2.084, 0.294, 15.628], [1.542, 5.108, 15.986], [6.586, 6.104, 11.384], [0.168, 9.16, 18.466], [5.333, 3.6, 16.094], [7.279, 4.155, 17.212], [5.387, 9.264, 14.261], [5.366, 3.083, 19.043], [0.021, 4.108, 17.247], [5.982, 6.859, 16.37], [8.12, 6.435, 16.863], [8.955, 2.62, 16.773], [5.453, 8.182, 19.099], [2.54, 8.042, 14.362], [8.49, 7.86, 18.704]]}, "structure_after_r2SCAN": {"cell_angstrom": [10.5, 10.5, 30.0], "elements": "Si O O O O Si Si O O O Si O Si O O Si Si O Si Si O O O O O O O Si O O Si O O O O O O O Si O Si Si O O Si O Si O O O O Si O O O O Si O O O Si O O Si O O Si O O Si Si Si O O O O Hf O O Hf Hf O O O O O Hf O O O O O Hf O O O Hf O O O O O O Hf O O Hf Hf Hf O O O O O Hf O O Hf Hf Hf O O Hf O O Hf O O O O Hf Hf O O Hf O Hf O Hf Hf O Hf Hf O Cs Pb Pb Pb Pb O Cs O O O Pb Pb O O O", "tags": "111110100100100011010101010011010011110010011010100100100001111001011011112111211211121112121122212211112122121221111112222221212122112222122222111111111111111", "positions_angstrom": [[6.355, 2.731, 12.112], [6.95, 8.341, 12.158], [1.316, 8.889, 12.02], [10.31, 1.703, 13.204], [7.554, 1.878, 12.887], [1.683, 9.349, 5.973], [9.2, 6.906, 9.642], [3.358, 4.165, 8.568], [4.925, 0.256, 5.73], [8.6, 8.246, 10.24], [9.61, 0.079, 6.157], [5.833, 0.377, 8.197], [3.472, 1.726, 11.54], [0.012, 7.313, 8.849], [5.95, 8.423, 5.401], [5.747, 9.278, 8.467], [7.84, 1.584, 9.921], [4.882, 2.01, 12.301], [7.364, 8.308, 6.245], [4.474, 0.027, 17.104], [2.105, 6.207, 7.816], [0.186, 4.061, 12.253], [8.967, 1.576, 5.979], [2.248, 2.476, 12.272], [4.511, 8.769, 7.522], [5.336, 8.622, 9.911], [7.072, 8.589, 7.828], [4.584, 9.181, 5.927], [9.169, 1.796, 10.833], [3.144, 0.136, 11.596], [1.116, 0.447, 8.278], [6.327, 4.258, 12.592], [8.209, 4.13, 6.669], [3.106, 8.949, 5.25], [1.341, 6.375, 12.45], [2.72, 8.726, 9.796], [7.404, 0.0, 10.231], [4.161, 1.28, 16.16], [8.014, 2.541, 6.901], [8.266, 6.064, 8.569], [0.551, 5.399, 11.465], [0.682, 6.831, 7.444], [0.907, 7.991, 6.366], [8.883, 10.138, 12.316], [7.908, 9.289, 11.298], [1.533, 2.036, 8.263], [9.004, 1.267, 12.364], [8.243, 2.182, 8.473], [1.511, 5.135, 10.18], [2.145, 10.183, 7.284], [6.48, 2.259, 6.493], [2.002, 9.743, 10.851], [10.131, 0.107, 7.714], [10.202, 5.732, 6.788], [4.333, 0.288, 18.755], [7.892, 6.78, 6.076], [8.597, 5.654, 7.02], [3.987, 2.076, 7.303], [8.492, 9.428, 5.837], [9.6, 5.943, 10.897], [2.196, 7.719, 12.836], [3.916, 6.366, 9.743], [6.68, 2.568, 10.505], [5.31, 1.259, 6.934], [0.48, 10.253, 5.279], [3.562, 2.053, 9.956], [3.064, 2.584, 8.501], [1.052, 0.071, 9.856], [3.686, 7.673, 11.958], [2.675, 5.5, 9.136], [3.948, 7.868, 10.364], [0.939, 2.926, 13.155], [-0.774, 2.587, 20.509], [6.347, 7.881, 20.631], [1.0, 9.19, 22.647], [1.093, -0.079, 18.803], [6.366, 9.309, 19.034], [5.969, 9.925, 17.054], [7.998, 9.19, 22.646], [2.74, 9.307, 19.153], [1.068, 6.69, 20.262], [2.75, 8.864, 24.46], [-0.666, 7.779, 19.985], [6.247, 2.594, 20.558], [-0.739, 0.13, 20.844], [0.996, 1.217, 22.446], [-0.741, 4.002, 19.078], [7.983, 5.271, 18.833], [2.75, 5.31, 20.714], [4.499, 3.938, 22.646], [2.709, 2.597, 20.599], [8.0, 3.942, 22.649], [4.589, 6.812, 20.446], [2.84, 4.903, 16.991], [2.749, 1.171, 24.4], [-0.752, 6.423, 24.41], [2.751, 10.303, 22.929], [4.535, 5.629, 18.761], [6.25, 6.422, 24.405], [1.0, 3.942, 22.644], [2.744, 7.897, 20.684], [6.197, 0.069, 20.711], [0.879, 5.263, 18.822], [4.46, 1.577, 20.386], [-0.748, 3.612, 24.459], [8.046, -0.04, 18.832], [4.499, 7.717, 24.036], [-0.752, 10.305, 22.93], [6.229, 4.022, 19.123], [6.248, 3.612, 24.461], [7.928, 2.706, 18.721], [-0.752, 8.865, 24.459], [7.997, 1.218, 22.449], [2.79, 0.086, 20.8], [2.629, 4.019, 19.107], [3.352, 9.324, 16.974], [-0.775, 5.345, 20.781], [8.067, 1.317, 20.348], [8.048, 6.707, 20.278], [7.998, 7.718, 24.036], [8.0, 6.469, 22.452], [2.751, 6.422, 24.408], [4.499, 2.466, 24.035], [4.497, 1.217, 22.449], [-0.751, 1.172, 24.402], [0.94, 1.342, 20.31], [6.247, 8.863, 24.46], [1.347, 3.36, 14.614], [4.497, 6.465, 22.452], [1.887, 7.57, 18.361], [7.999, 2.466, 24.035], [0.998, 7.719, 24.04], [1.032, 2.764, 18.744], [6.206, 5.326, 20.755], [-0.75, 5.057, 22.937], [4.5, 9.188, 22.644], [2.75, 5.055, 22.934], [6.25, 1.171, 24.406], [3.696, 6.896, 17.337], [6.25, 5.054, 22.934], [0.998, 6.469, 22.455], [0.999, 2.467, 24.032], [6.25, 10.305, 22.932], [2.749, 3.613, 24.46], [1.307, 0.151, 15.482], [0.74, 5.124, 15.975], [6.582, 6.118, 11.418], [-0.767, 9.086, 18.18], [4.39, 3.557, 15.796], [6.364, 4.066, 16.939], [5.178, 9.271, 14.222], [4.434, 3.021, 18.772], [-0.864, 3.921, 16.953], [5.194, 6.794, 16.132], [7.312, 6.28, 16.616], [7.996, 2.495, 16.525], [4.56, 8.134, 18.828], [2.435, 7.95, 14.346], [7.568, 7.779, 18.422]]}, "run_times": ["melt and quench of 2 cells with the learned potential PET-MAD, 64 runs (159 atoms): 3,173 to 6,071 s each on 4 vCPUs (AMD EPYC).", "r²SCAN relaxation, 127 runs (159 atoms): 117 to 1,198 s each on 16 vCPUs (AMD EPYC, Intel Xeon).", "HSE06 single point, 4 runs (159 atoms): 474 to 796 s each on 16 vCPUs (AMD EPYC, Intel Xeon)."]}